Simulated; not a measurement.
{"formula": "Cs2Cu3CoF10", "space_group": "P-1", "property": "Bader charges", "method": {"name": "r²SCAN+U (U = 3 eV on Cu and 2.3 eV on Co), with Bader's analysis of the density", "program": "our DFT code", "known_error": "In our tests on over 100 crystals, our DFT code's and VASP's mean charges of an element differed by 0.01 e in the median, and by about 0.3 e at most, in perchlorates, where our DFT code's match a calculation with all the electrons."}, "notes": ["Sites are numbered by element in the order of the structure's list, and are given only where an element's atoms differ by 0.05 e or more.", "A Bader charge is not an oxidation state: in a salt it's usually smaller, and in an alloy it also counts how the atoms share the space.", "Our own script averages the atoms' charges, and gives any maximum of the density on a bond between two like atoms of a non-metal or metalloid to those atoms.", "The remaining notes are on the crystal's structure and ground state.", "In our tests on five chlorides and bromides, the gap in r²SCAN with a U was up to 1.5 eV too narrow. We have tested no fluoride, whose gap may be several eV too narrow.", "r²SCAN+U can choose the wrong magnetic order, or give one to a crystal that really has none.", "Where Cu is beyond divalent, the gap and the moments can be false: r²SCAN with a U gave both to LaCuO₃, whose films are paramagnetic metals (Wang et al., arXiv:2504.07369, 2025)."], "structure": {"cell": {"a": 6.475, "b": 6.795, "c": 7.171, "alpha": 98.37, "beta": 116.39, "gamma": 110.4}, "sites": [["Cs", "2i", 0.2253, 0.367, 0.6306], ["Cu", "1a", 0, 0, 0], ["Cu", "1c", 0, 0.5, 0], ["Cu", "1d", 0.5, 0, 0], ["Co", "1f", 0.5, 0, 0.5], ["F", "2i", 0.1347, 0.7266, 0.9064], ["F", "2i", 0.1846, 0.0302, 0.3019], ["F", "2i", 0.2814, 0.6612, 0.3013], ["F", "2i", 0.3183, 0.1906, 0.0233], ["F", "2i", 0.3505, 0.9502, 0.6939]], "relaxed_in": "r²SCAN+U (U = 3 eV on Cu and 2.3 eV on Co)", "starting_structure": "a calculated one from the Alexandria database"}, "values": {"mean_charges_e": {"Cs": 0.93, "Cu": 1.4, "Co": 1.56, "F": -0.76}, "charges_of_unlike_sites_e": {"Cu1": 1.41, "Cu2": 1.35, "Cu3": 1.45}, "mean_basin_volumes_Å3": {"Cs": 33.8, "Cu": 10.2, "Co": 9.0, "F": 14.0}}, "ground_state": {"method": "r²SCAN+U", "program": "our DFT code", "energy_above_hull_meV_per_atom": 1, "magnetic_order": "ferrimagnetic"}, "run_times": {"this_property": ["Our DFT code, r²SCAN+U single point with Bader charges (16 atoms, 150 k-points, spin-polarised): 57 s on 16 vCPUs (Intel Xeon)."]}}